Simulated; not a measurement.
{"formula": "Nb3SI3Br4", "space_group": "P3m1", "property": "refractive index and optical absorption", "method": {"name": "r²SCAN+rVV10 by independent particles, moved to HSE06's gap, without excitons, local fields, phonons or spin–orbit coupling", "program": "dft", "known_error": "In our tests on 54 crystals with direct gaps over 1.2 eV, it missed the refractive index measured below the gap by 3% on average, while Abbe numbers were about a quarter too high, and absorption near the edge was often only half the measured."}, "notes": ["Local fields would lower the index and the absorption most for light polarised perpendicular to its layers. In our tests on four layered semiconductors, that index less the one within the layers was 0.2 to 0.6 too high, so a large birefringence may be half the real one, and a small one many times too small or of the wrong sign. If p, d or f levels of I form a band edge, spin–orbit coupling mixes them, which can brighten a weak or forbidden transition, though not one that parity forbids.", "The onsets share the error of HSE06's gap. We have no test on such crystals, and in our tests on other compounds of early transition metals HSE06 was usually wider than the measured gap, mostly an edge of absorption, by 0.4 to 1.0 eV."], "caution": "Some of these results are doubtful; see the notes after them.", "structure": {"cell": {"a": 7.358, "c": 6.541}, "sites": [["Nb", "3d", 0.1311, 0.8689, 0], ["S", "1a", 0, 0, 0.2621], ["I", "3d", 0.5025, 0.4975, 0.2458], ["Br", "1b", "1/3", "2/3", 0.797], ["Br", "3d", 0.8332, 0.1668, 0.7433]], "relaxed_in": "r²SCAN+rVV10", "starting_structure": "a calculated one, made by putting other elements into a structure from the Materials Project or the Crystallography Open Database and relaxing it with the learned potential PET-OMat"}, "values": {"refractive_index_at_long_wavelengths": 2.8, "electronic_permittivity": 7.83, "refractive_index_at_589_nm": 2.76, "refractive_index_at_589_nm_by_polarisation": {"across c": 2.64, "along c": 2.99}, "birefringence_at_long_wavelengths": 0.473, "birefringence_at_589_nm": 0.344, "abbe_number": null, "onset_of_direct_absorption_at_1_per_μm_eV": 1.52, "onset_above_band_gap_eV": 0.0, "onset_of_direct_absorption_at_10_per_μm_eV": 1.69, "direct_absorption_at_589_nm_per_μm": 15, "efficiency_of_an_ideal_solar_cell_0.5_μm_thick_by_direct_absorption_percent": 31.7}, "ground_state": {"method": "r²SCAN+rVV10", "program": "dft", "energy_above_hull_meV_per_atom": 13, "magnetic_order": "none"}, "notes_on_the_results": {"notes": ["Every transition is moved up by 0.60 eV, which makes the least direct gap 1.52 eV, as in HSE06. That is also its band gap.", "The transition across r²SCAN+rVV10's least direct gap, at Γ, is weak: its Kane energy 2|p|²/m is 0.06 eV, as a mean over polarisations (0.08 across c and 0.00 along c). That is summed over the 2 transitions within about 0.03 eV of the lowest. The first transition at that point whose mean Kane energy is 1 eV or more lies 1.17 eV higher.", "The polarisations' onsets lie close together: their spread, from where one reaches 1 per μm to where all do, is 0.03 eV.", "Up to 9 eV, the mean ε₂, smoothed by 0.1 eV, has 6 peaks, of which the lowest in energy and the most prominent are 4.8 at 1.8 eV, 5.3 at 2.8 eV, 7.6 at 3.7 eV and 7.2 at 6.4 eV.", "Light of 589 nm lies above the direct gap, so the index there is the real part of a complex one, which we haven't tested and which can change fast with the wavelength. The mean index rises by 0.7203 from 656 to 486 nm, for an Abbe number of 2.4, which doesn't count, since the crystal absorbs at or near those wavelengths.", "Sunlight (AM1.5G) offers 28.5 mA/cm² above the band gap of 1.52 eV, of which a film 500 nm thick on a mirror, with no reflection at its front, absorbs 28.3. With only the radiative loss of a perfect absorber with that gap, a film's efficiency would be 31.7%.", "Spin–orbit coupling, which is left out, narrows the least direct gap by 0.15 eV, and may move the onsets by as much.", "The remaining notes are on the crystal's structure and ground state.", "At its size, the gap in r²SCAN+rVV10 is typically 20 to 40% too narrow, by our tests, and can be under half the real one."]}, "run_times": {"this_property": ["HSE06 single point with band energies (11 atoms, 4×4×4 k-mesh, bands at 4 k-points): 1.8 min on 16 vCPUs (Intel Xeon).", "r²SCAN+rVV10 single point with independent-particle optics (11 atoms, 150 k-points, 132 bands, k·p interpolation between the k-points): 1.9 min on 4 vCPUs (Intel Xeon).", "r²SCAN+rVV10 single point with independent-particle optics (11 atoms, 150 k-points, 1 k-point for the optics, 33 empty bands): 68 s on 4 vCPUs (Intel Xeon).", "Together these used 41 vCPU-minutes."]}}